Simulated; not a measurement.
{"formula": "CoFeCrO4", "space_group": "Imma", "property": "band gap and magnetic moments under pressure", "method": {"name": "r²SCAN+U (U = 2.3 eV on Co, 2.5 eV on Fe and 1 eV on Cr), from cells of slightly less and more volume with the shape and atoms relaxed, at 0 K", "program": "dft", "known_error": "In our tests of r²SCAN on nine mostly stiff crystals without moments, the gap's dE/d ln V was on average 1.0 eV from the measured one and its dE/dP 7 meV per GPa, though a soft crystal's error per GPa can be many times that, and those tests say nothing of a magnet's slopes."}, "notes": ["The remaining notes are on the crystal's structure and ground state.", "In our tests on oxides, the gap in r²SCAN with a U missed measured ones by 0.5 eV on average, and was about as often too wide as too narrow.", "r²SCAN+U can choose the wrong magnetic order, or give one to a crystal that really has none."], "caution": "Some of these results are doubtful; see the notes after them.", "values": {"gap_slope_with_pressure_meV_per_GPa": 0.0, "gap_slope_with_log_volume_eV": 0.0, "least_direct_gap_slope_with_log_volume_eV": -0.65, "log_moment_slope_with_log_volume": 0.22, "hydrostatic_bulk_modulus_GPa": 200}, "structure": {"cell": {"a": 5.852, "b": 5.922, "c": 8.415}, "sites": [["Co", "4c", 0.25, 0.25, 0.25], ["Fe", "4e", 0, 0.25, 0.6331], ["Cr", "4a", 0, 0, 0], ["O", "8h", 0, 0.0067, 0.2355], ["O", "8i", 0.23, 0.25, -0.0006]], "relaxed_in": "r²SCAN+U (U = 2.3 eV on Co, 2.5 eV on Fe and 1 eV on Cr)", "starting_structure": "a calculated one from the Materials Project"}, "ground_state": {"method": "r²SCAN+U", "program": "dft", "energy_above_hull_meV_per_atom": 15, "band_gap_eV": 1.86, "magnetic_order": "ferrimagnetic"}, "notes_on_the_results": {"notes": ["With 2% less and more volume (steps of 0.02 in ln V), and the shape and atoms relaxed, in the same magnetic order, the pressure changes by +4.17 and −3.83 GPa, which is a bulk modulus of 200 GPa. Each 1% of volume changes a by 0.36%, b by 0.31% and c by 0.33%.", "The r²SCAN+U gap changes by 0 meV when squeezed and by 0 meV when stretched, so dE/d ln V is 0.00 eV and dE/dP is 0.0 meV per GPa.", "The least direct gap changes by +13 meV when squeezed and by −13 meV when stretched, so its dE/d ln V is −0.65 eV and its dE/dP is 3.3 meV per GPa.", "The integral of the spin density's size, which is 1.44 μB per atom, changes by −0.45% when squeezed and by +0.45% when stretched, so d ln m/d ln V is 0.22. The net moment doesn't change.", "A slope of under 1 eV in the volume is within the method's error, so even its sign is unsure.", "The remaining notes are on the crystal's structure and ground state.", "Another structure of this formula, one from OQMD in space group P4_122, lies 7 meV per atom below the crystal."]}, "run_times": {"this_property": ["r²SCAN+U relaxation in a fixed cell, 6 runs (14 atoms, 300 k-points, spin-polarised): from 14 s (1 step) to 34 s (4 steps) on 16 vCPUs (AMD EPYC), summing to 2.5 min.", "r²SCAN+U single point with band energies, 3 runs (14 atoms, 300 k-points, spin-polarised): from 12 s (bands at 56 k-points) to 20 s (bands at 55 k-points) on 16 vCPUs (AMD EPYC), summing to 51 s.", "Together these used 53 vCPU-minutes."]}}